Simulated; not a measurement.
{"formula": "InAl3Sb4", "space_group": "P-43m", "property": "vacancy", "of": {"defect": "Sb vacancy", "charge": 0}, "method": {"name": "r²SCAN+rVV10 supercell, relaxed in a fixed cell", "program": "dft", "known_error": "In 25 pure metals the vacancy's energy was 0.3 eV from the measured one on average and up to 1.1 eV off, and five vacancies other than O's in compounds with a gap were 0.2 to 1.1 eV too low; no alloy or metallic compound was checked, and of magnetic compounds only two oxides, whose O vacancies were 0.3 and 0.9 eV too high."}, "notes": ["It is in a supercell of 64 atoms that repeats every 12.5 Å.", "In the compound the chemical potential of Sb is at most its element's, and wherever it is lower, the vacancy costs less by as much.", "Only the neutral defect was calculated, though in a crystal with a gap a charged one may cost less.", "The values leave out spin–orbit coupling.", "The remaining notes are on the crystal's structure and ground state.", "Without spin–orbit coupling, a narrow gap in r²SCAN+rVV10 of a compound of Sb, Te, Hg or Tl can be too wide as well as too narrow.", "With spin–orbit coupling a gap in r²SCAN+rVV10 is usually too narrow, so it needn't be nearer the real one than the gap without."], "values": {"formation_energy_with_its_atom_put_in_its_element_eV": 3.52, "the_same_with_no_atom_moved_eV": 4.27, "element_as": "rhombohedral Sb (space group R-3m)", "change_of_net_moment_muB": 1.0}, "structure": {"cell": {"a": 6.245}, "sites": [["In", "1a", 0, 0, 0], ["Al", "3c", 0, 0.5, 0.5], ["Sb", "4e", 0.2582, 0.2582, 0.2582]], "relaxed_in": "r²SCAN+rVV10", "starting_structure": "an ordered model of a disordered alloy, made by putting other elements into a structure from the Materials Project or the Crystallography Open Database and relaxing it with the learned potential PET-OMat"}, "ground_state": {"method": "r²SCAN+rVV10", "program": "dft", "energy_above_hull_meV_per_atom": 6, "magnetic_order": "none"}, "notes_on_the_results": {"notes": ["Relaxing moves the nearest atoms: 3 Al by 0.12 Å inwards on average; 1 In by 1.24 Å inwards. The distances that shorten by 0.4 Å or more, to under 3.6 Å, are 3 Al–In from 4.42 to 3.30 Å.", "The crystal's gap in r²SCAN+rVV10 is 1.18 eV, and the vacancy leaves 1.0 electrons in it, about 0.3 eV above the valence band (from 0.2 to 0.7 eV in this cell), and 3.0 empty states in it, about 0.7 eV above the valence band (from 0.2 to 1.1 eV in this cell). Further empty levels lie down to about 0.2 eV under the conduction band.", "A learned potential (PET-OMat) gave DFT its first guess, and found no other low minimum by pushing the atoms around this vacancy. From the undistorted crystal, DFT reached the same energy."]}, "run_times": {"this_property": ["The learned potential PET-OMat, relaxations of a supercell with a vacancy (63 atoms, 1 defect position): 39 s on 16 vCPUs (AMD EPYC).", "r²SCAN+rVV10 relaxation in a fixed cell, 5 runs (4 k-points): from 19 s (64 atoms, 5 steps) to 29 s (63 atoms, spin-polarised, 2 steps) on 16 vCPUs (AMD EPYC), summing to 2.0 min.", "r²SCAN+rVV10 single point, 6 runs (63 atoms, spin-polarised): from 19 s (4 k-points) to 63 s (3×3×3 k-mesh) on 16 vCPUs (AMD EPYC), summing to 2.9 min.", "r²SCAN+rVV10 single point (8 atoms, 6×6×6 k-mesh): 9 s on 4 vCPUs (AMD EPYC).", "Together these used 90 vCPU-minutes.", "Its runs, timed or not, include those on the perfect crystal, but not any shared ones behind its element's energy."]}}